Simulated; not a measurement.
{"formula": "MgV2Ni9", "space_group": "P4/mmm", "property": "electric field gradients and quadrupole couplings", "method": {"name": "r²SCAN", "program": "our DFT code", "known_error": "In our tests on 74 crystals, 83 quadrupole couplings of various elements lay typically 10% from the measured ones, and within 25% four times in five, though small ones can be far off."}, "notes": ["The gradients are for atoms at rest. Vzz is the tensor's principal value of largest size. A coupling is the size of eQVzz/h, for the isotope's tabulated quadrupole moment Q (Stone, IAEA, INDC(NDS)-0833, 2021). A site's number counts its element's sites in the structure's order.", "The gradient at Ni1, Ni2, Ni3 and Ni4 is less sure than the known error says. In our repeats of gradients over 0.3 × 10²¹ V/m² that passed our other checks, our DFT code's and VASP's sizes differed by over a quarter at 17 of 48 sites of Ni and 12 of 44 of Ir, against 4% of all others."], "caution": "Some of these results are doubtful; see the notes after them.", "structure": {"cell": {"a": 3.543, "c": 10.615}, "sites": [["Mg", "1a", 0, 0, 0], ["V", "2g", 0, 0, 0.33], ["Ni", "1c", 0.5, 0.5, 0], ["Ni", "2e", 0, 0.5, 0.5], ["Ni", "2h", 0.5, 0.5, 0.3389], ["Ni", "4i", 0, 0.5, 0.1775]], "relaxed_in": "r²SCAN", "starting_structure": "a calculated one from the Alexandria database"}, "values": {"sites": {"Mg": {"Vzz_1e21_V_per_m2": 0.1, "asymmetry": 0.0, "isotope": "25Mg", "quadrupole_coupling_size_MHz": 0.504, "highest_NQR_line_MHz": 0.151}, "V": {"Vzz_1e21_V_per_m2": 0.42, "asymmetry": 0.0, "Vzz_axis": "along c", "isotope": "51V", "quadrupole_coupling_size_MHz": 0.523, "highest_NQR_line_MHz": 0.112}, "Ni1": {"Vzz_1e21_V_per_m2": -1.69, "asymmetry": 0.0, "isotope": "61Ni", "quadrupole_coupling_size_MHz": 6.61, "highest_NQR_line_MHz": 3.3}, "Ni2": {"Vzz_1e21_V_per_m2": -3.08, "asymmetry": 0.18, "isotope": "61Ni", "quadrupole_coupling_size_MHz": 12.1, "highest_NQR_line_MHz": 6.06}, "Ni3": {"Vzz_1e21_V_per_m2": -3.47, "asymmetry": 0.0, "isotope": "61Ni", "quadrupole_coupling_size_MHz": 13.6, "highest_NQR_line_MHz": 6.8}, "Ni4": {"Vzz_1e21_V_per_m2": -3.46, "asymmetry": 0.42, "isotope": "61Ni", "quadrupole_coupling_size_MHz": 13.5, "highest_NQR_line_MHz": 6.97}}}, "ground_state": {"method": "r²SCAN", "program": "our DFT code", "energy_above_hull_meV_per_atom": 9, "magnetic_order": "none"}, "notes_on_the_results": {"notes": ["At V, a coarser mesh of k-points changes the gradient by 7%.", "By Löwdin's projections, V's d orbitals hold 3.97 electrons, and dxy + dx²−y² − (dxz + dyz)/2 − dz² is +0.02, with z along the axis of Vzz. These counts move charge from anions to cations, so they compare only between sites with like neighbours, and to about 0.03 electron. A positive imbalance makes Vzz more positive, but uneven p orbitals, which aren't counted, often outweigh it.", "At Mg, Ni1, Ni2, Ni3 and Ni4, a coarser mesh of k-points may change the gradient by up to a quarter, or by 0.04 × 10²¹ V/m² where it is small."]}, "run_times": {"this_property": ["Our DFT code, r²SCAN single point with electric field gradients (12 atoms, 1,352 k-points): 25 s on 16 vCPUs (AMD EPYC).", "Our DFT code, r²SCAN single point with electric field gradients (12 atoms, 726 k-points): 35 s on 4 vCPUs (AMD EPYC).", "Our DFT code, r²SCAN single point (12 atoms, 726 k-points): 56 s on 4 vCPUs (AMD EPYC).", "Together these used 13 vCPU-minutes."]}}